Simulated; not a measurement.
{"material": "amorphous La₀.₆Ta₀.₄O₁.₉ on monolayer MoS₂", "family": "amorphous insulators on monolayer channels", "design": {"channel": "MoS2", "host": "La", "guest": "Ta", "share": 0.4, "nitrogen": 0}, "what": "one cell of amorphous La₀.₆Ta₀.₄O₁.₉", "formula": "La19Ta13O61", "method": "Quenched from the melt with the learned potential PET-MAD, which also gave the vibrations, and relaxed with its cell in r²SCAN (our DFT code). The gap with vibrations is from one snapshot, so its difference from the gap at rest is noisy. A gap is at Γ. It passes over one filled level for every 20 anions, and up to as many empty ones that are spread over fewer than ten atoms. The optical permittivity is from r²SCAN in VASP.", "check_against_measurements": {"summary": "This method failed its check, against 20 barriers for holes by photoemission on MoS₂ and WS₂ of one or more layers. A change of insulator was 1.31 eV off (root mean square), where 0.5 was allowed and predicting no change gives 1.28. The values were 1.0 eV off, and the worst, one each of TiO₂ and ZnO, 2.5 eV. Three changes of channel on silica were 0.95 eV off, against 0.57. Six conduction edges by internal photoemission were from 0.4 eV too low to 1.4 eV too high. These figures are from before hydrogen was tethered to the anions in the melt. The channel's gap, which the barrier for electrons subtracts, is unchecked, as are the density, the permittivity and the bonds.", "properties": {}}, "caveats": ["By our own rule, a cell is partly crystallised if its cations' strongest Bragg peak is over half a perfect crystal's. Glassy ones have 0.15 to 0.4 of it, and some lie between.", "The hybrid's gaps of these glasses can miss those of real films by about 2 eV either way. Silica's is 9.9 eV against a measured 8.9 (Afanas'ev and Stesmans, 2000)."], "quench_ps": 13.8, "partly_crystallised": false, "density_g_cm3": 6.805, "optical_permittivity_zz": 4.068, "gap_ev": {"r2scan": 4.248, "hse06": 5.29, "dielectric_dependent_pbe0": 6.015, "dielectric_dependent_pbe0_with_vibrations": 5.608}, "cations": {"La": {"anions_around": 7.316, "median_bond_angstrom": 2.522}, "Ta": {"anions_around": 5.692, "median_bond_angstrom": 1.964}}, "largest_force_left_ev_angstrom": 0.026, "structure_from_learned_potential": {"lattice_angstrom": [[11.313, 0.0, 0.0], [0.0, 11.313, 0.0], [0.0, 0.0, 11.313]], "sites_fractional": [["O", 0.2578, 0.3039, 0.48], ["La", 0.6392, 0.6848, 0.2382], ["O", 0.7842, 0.0992, 0.0783], ["La", 0.9186, 0.2269, 0.275], ["O", 0.7923, 0.7804, 0.507], ["O", 0.8412, 0.5325, 0.9507], ["O", 0.7709, 0.373, 0.6676], ["Ta", 0.6164, 0.4023, 0.7358], ["La", 0.9416, 0.9487, 0.0973], ["La", 0.8289, 0.169, 0.6229], ["O", 0.0112, 0.7328, 0.4282], ["O", 0.093, 0.3258, 0.9035], ["O", 0.4992, 0.8458, 0.7122], ["La", 0.4076, 0.15, 0.4823], ["O", 0.6283, 0.7234, 0.0036], ["O", 0.2136, 0.541, 0.2323], ["O", 0.8707, 0.7861, 0.9671], ["Ta", 0.4272, 0.8866, 0.345], ["O", 0.9222, 0.9962, 0.5523], ["La", 0.958, 0.4308, 0.7789], ["O", 0.5181, 0.2751, 0.2905], ["O", 0.7058, 0.3363, 0.0063], ["O", 0.9304, 0.0306, 0.3019], ["O", 0.0804, 0.5906, 0.028], ["O", 0.9801, 0.5047, 0.3912], ["Ta", 0.8755, 0.6363, 0.4688], ["O", 0.4416, 0.0827, 0.6823], ["O", 0.5646, 0.1687, 0.0498], ["Ta", 0.7334, 0.1791, 0.9411], ["O", 0.2049, 0.0816, 0.576], ["La", 0.0386, 0.6612, 0.2137], ["La", 0.402, 0.2127, 0.8717], ["La", 0.7504, 0.9705, 0.4036], ["O", 0.2277, 0.5341, 0.4568], ["O", 0.5686, 0.5179, 0.6181], ["O", 0.0412, 0.1423, 0.0652], ["O", 0.1088, 0.4228, 0.6176], ["Ta", 0.8035, 0.455, 0.1054], ["O", 0.0459, 0.6242, 0.7931], ["La", 0.1666, 0.3987, 0.0808], ["O", 0.0238, 0.2011, 0.7178], ["O", 0.2813, 0.5304, 0.9498], ["La", 0.2741, 0.9162, 0.7711], ["O", 0.2804, 0.2778, 0.7104], ["O", 0.2132, 0.0996, 0.872], ["Ta", 0.564, 0.993, 0.7481], ["O", 0.8732, 0.2256, 0.8714], ["O", 0.7299, 0.8736, 0.213], ["O", 0.2766, 0.6654, 0.7484], ["La", 0.6433, 0.3807, 0.4315], ["O", 0.1972, 0.8097, 0.9305], ["O", 0.741, 0.343, 0.23], ["O", 0.533, 0.0094, 0.3949], ["O", 0.4551, 0.5068, 0.4036], ["La", 0.6122, 0.7134, 0.5953], ["O", 0.4235, 0.3579, 0.0638], ["Ta", 0.7608, 0.6803, 0.9122], ["O", 0.6208, 0.2319, 0.8056], ["O", 0.6943, 0.0201, 0.8713], ["O", 0.4638, 0.0003, 0.8943], ["O", 0.1181, 0.323, 0.278], ["Ta", 0.5668, 0.3148, 0.1398], ["O", 0.0696, 0.8516, 0.2181], ["O", 0.5242, 0.3055, 0.5853], ["Ta", 0.0569, 0.1538, 0.9016], ["O", 0.0258, 0.2613, 0.482], ["La", 0.3609, 0.4471, 0.6134], ["O", 0.3132, 0.7498, 0.3865], ["O", 0.7513, 0.7443, 0.7608], ["La", 0.4771, 0.5533, 0.9754], ["O", 0.6499, 0.5329, 0.8382], ["La", 0.0869, 0.943, 0.4199], ["La", 0.6007, 0.9533, 0.0634], ["O", 0.1135, 0.8528, 0.6493], ["O", 0.9482, 0.385, 0.1222], ["La", 0.9177, 0.8781, 0.7185], ["O", 0.8282, 0.5996, 0.1857], ["O", 0.9791, 0.0054, 0.8702], ["O", 0.7275, 0.5743, 0.415], ["O", 0.9075, 0.5902, 0.6169], ["O", 0.4344, 0.6333, 0.1874], ["Ta", 0.1523, 0.231, 0.6154], ["O", 0.2995, 0.9889, 0.3799], ["O", 0.7674, 0.1959, 0.435], ["O", 0.458, 0.4073, 0.8079], ["Ta", 0.1153, 0.4015, 0.4222], ["Ta", 0.3447, 0.5976, 0.3208], ["La", 0.1334, 0.6559, 0.6017], ["O", 0.548, 0.7765, 0.4075], ["O", 0.4559, 0.8789, 0.1869], ["O", 0.614, 0.4904, 0.1285], ["O", 0.6868, 0.0013, 0.6311], ["Ta", 0.1742, 0.651, 0.8978]]}, "structure_after_r2scan": {"lattice_angstrom": [[11.297, -0.383, -0.074], [-0.383, 11.822, -0.253], [-0.074, -0.253, 10.921]], "sites_fractional": [["O", 0.258, 0.2924, 0.4823], ["La", 0.6463, 0.7008, 0.2406], ["O", 0.772, 0.1193, 0.1001], ["La", 0.9148, 0.2189, 0.2639], ["O", 0.7947, 0.781, 0.4002], ["O", 0.8472, 0.5402, 0.9744], ["O", 0.7822, 0.3623, 0.6843], ["Ta", 0.6215, 0.3868, 0.7426], ["La", 0.9065, 0.9526, 0.0901], ["La", 0.8421, 0.1594, 0.6326], ["O", 0.0296, 0.7173, 0.3763], ["O", 0.1083, 0.3139, 0.9231], ["O", 0.5155, 0.8381, 0.7166], ["La", 0.414, 0.1566, 0.4758], ["O", 0.6386, 0.7083, 0.0092], ["O", 0.2029, 0.5805, 0.2215], ["O", 0.8893, 0.7676, 0.9704], ["Ta", 0.4184, 0.8946, 0.3374], ["O", 0.9115, 0.9778, 0.5562], ["La", 0.9781, 0.4238, 0.8148], ["O", 0.5194, 0.2977, 0.3169], ["O", 0.7068, 0.3412, 0.0148], ["O", 0.9185, 0.0296, 0.3015], ["O", 0.0865, 0.5544, 0.9811], ["O", 0.968, 0.4872, 0.433], ["Ta", 0.8753, 0.6476, 0.4204], ["O", 0.4331, 0.0511, 0.6578], ["O", 0.5551, 0.1825, 0.0667], ["Ta", 0.7263, 0.1848, 0.953], ["O", 0.1904, 0.0725, 0.5829], ["La", 0.0462, 0.6894, 0.1493], ["La", 0.4017, 0.2149, 0.8897], ["La", 0.7353, 0.9763, 0.3988], ["O", 0.2265, 0.5144, 0.4435], ["O", 0.5838, 0.5003, 0.6279], ["O", 0.0261, 0.1384, 0.0783], ["O", 0.1206, 0.4075, 0.6302], ["Ta", 0.8112, 0.46, 0.122], ["O", 0.0536, 0.6087, 0.7635], ["La", 0.1814, 0.415, 0.095], ["O", 0.0314, 0.2013, 0.73], ["O", 0.3017, 0.5457, 0.952], ["La", 0.2616, 0.9424, 0.7624], ["O", 0.2915, 0.2649, 0.7166], ["O", 0.2091, 0.1001, 0.8889], ["Ta", 0.5592, 0.9886, 0.7453], ["O", 0.8731, 0.2175, 0.8855], ["O", 0.7091, 0.8897, 0.1859], ["O", 0.2862, 0.6199, 0.7152], ["La", 0.6849, 0.3744, 0.4554], ["O", 0.209, 0.7869, 0.9053], ["O", 0.7461, 0.3468, 0.2445], ["O", 0.5271, 0.0276, 0.3371], ["O", 0.4421, 0.5827, 0.4658], ["La", 0.5997, 0.691, 0.5789], ["O", 0.423, 0.3613, 0.0811], ["Ta", 0.7616, 0.6687, 0.9085], ["O", 0.6154, 0.2241, 0.815], ["O", 0.6798, 0.0253, 0.8876], ["O", 0.4472, 0.0122, 0.8892], ["O", 0.1105, 0.3348, 0.2819], ["Ta", 0.5683, 0.3267, 0.1596], ["O", 0.0553, 0.8727, 0.1919], ["O", 0.5389, 0.2961, 0.5954], ["Ta", 0.0542, 0.1502, 0.9121], ["O", 0.0235, 0.2429, 0.4865], ["La", 0.3605, 0.4465, 0.62], ["O", 0.3017, 0.7612, 0.3901], ["O", 0.7453, 0.7344, 0.7572], ["La", 0.4927, 0.5427, 0.9865], ["O", 0.665, 0.5243, 0.8475], ["La", 0.0727, 0.9373, 0.4066], ["La", 0.5654, 0.9794, 0.0813], ["O", 0.1175, 0.844, 0.6351], ["O", 0.9493, 0.3892, 0.12], ["La", 0.9231, 0.8574, 0.714], ["O", 0.8503, 0.5995, 0.2231], ["O", 0.9737, 0.0046, 0.8651], ["O", 0.7148, 0.5727, 0.4247], ["O", 0.9098, 0.6742, 0.5846], ["O", 0.4456, 0.6211, 0.2109], ["Ta", 0.1587, 0.2207, 0.6164], ["O", 0.2963, 0.9886, 0.3841], ["O", 0.772, 0.1921, 0.4408], ["O", 0.468, 0.3973, 0.8226], ["Ta", 0.098, 0.3931, 0.4421], ["Ta", 0.3352, 0.6156, 0.3357], ["La", 0.1258, 0.6572, 0.5704], ["O", 0.5471, 0.8129, 0.4088], ["O", 0.4221, 0.8623, 0.1731], ["O", 0.6266, 0.4923, 0.1486], ["O", 0.679, 0.0139, 0.6269], ["Ta", 0.1957, 0.6346, 0.8648]]}, "run_times": ["r²SCAN and HSE06 on the channel in our DFT code, 2 runs (3 to 12 atoms): 8 to 30 s each on 16 vCPUs (AMD EPYC, Intel Xeon).", "melt, quench and vibrations of the glass with PET-MAD, 6 runs (93 atoms): 707 to 1,874 s each on 4 vCPUs (AMD EPYC, Intel Xeon).", "r²SCAN relaxation of the glass in our DFT code, 6 runs (93 atoms): 169 to 746 s each on 16 vCPUs (AMD EPYC, Intel Xeon).", "levels of the glass in our DFT code, once with HSE06 and twice with dielectric-dependent PBE0, 6 runs (93 atoms): 213 to 417 s each on 16 vCPUs (AMD EPYC, Intel Xeon).", "melt and quench of the film with PET-MAD, 16 runs (116 atoms): 1,809 to 2,712 s each on 4 vCPUs (AMD EPYC).", "relaxation of the sheet on the film with PET-MAD and D3, 16 runs (152 atoms): 348 to 884 s each on 4 vCPUs (AMD EPYC).", "r²SCAN+rVV10 relaxation of the stack in our DFT code, 16 runs (152 atoms): 69 to 183 s each on 16 vCPUs (AMD EPYC, Intel Xeon)."]}